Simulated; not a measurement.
{"material": "amorphous HfO₂", "defect": "electrons trapped by the film itself, singly and as a closed-shell pair", "method": "These results are calculated by density functional theory, in the hybrid HSE06 unless a key names another functional. The film is modelled by 6 periodic cells, with no surface, which were chosen from 12 for a low energy and a wide gap. First the learned potential PET-MAD-S 1.6 quenched them from the melt at about 70 K/ps, with springs to keep hot anions from pairing. r²SCAN then aged each by keeping whichever of over 100 local disturbances lowered it, and r²SCAN+rVV10 relaxed it to zero stress. Plain r²SCAN then relaxed its atoms once more. Each site is one cell, with the deepest trap that was found in it at each charge. A pair can lie elsewhere than a single carrier, or switch several bonds, so U needn't be one trap's. Our plane-wave PAW DFT code relaxed each charge at fixed volume and spin, first in r²SCAN (500 eV) from distorted starts and from the neighbouring charges' structures, and then in HSE06 (450 eV) from the best of those, at Γ. Spin–orbit coupling and zero-point motion are left out. Charged cells have Kumagai and Oba's correction, and vertical levels that of Gake et al., both in our own code, with the film's dielectric constants from perturbation theory in r²SCAN, at Γ in one to three of its cells.", "known_error": "In our tests, mostly on vacancies, H and main-group guests in oxides and nitrides, a site's thermodynamic level in HSE06 moved by 0.05 eV in VASP at the same structures (root mean square), by 0.2 in a cell four times as large, and by 0.2 with 60% more starts, which moved a mean of six sites by 0.1. Most hardly moved, and a few by 1 eV or more. Those starts moved HSE06's vertical levels by 0.4 eV, and formation energies in both HSE06 and r²SCAN by 0.2, apart from two sites in Si₃N₄. Where we compared them, HSE06's gaps of such cells lay from about 1.5 eV under measured ones (SiO₂ and AlN) to about 1 over (Nb₂O₅), so whether a level near an edge is in a real film's gap isn't settled.", "check_against_measurements": "In HSE06, eleven vertical levels in amorphous oxides were 0.9 eV from measured absorption, photoemission and detrapping energies (root mean square), which misses our bar of 0.6, though an absorption also has the attraction that these leave out. The error in a change was 1.2 eV, against 2.1 for predicting none. HSE06's thermodynamic levels in two silicate glasses failed against redox potentials in melts: under 80% of pairs were in order, and changes were worse than predicting none. A melt compensates each charge and these cells don't, and the errors follow the defect's charge, by about 1 eV for each unit.", "definitions": "A level is the Fermi level at which two relaxed charges are equal in energy, whatever barrier lies between them. A vertical level keeps the atoms of its first charge, and has no attraction between electron and hole. Each method's edges are its own highest filled and lowest empty levels of the same cell with nothing added. They can be tail states, and they and the film's own traps can lie on the miscoordinated atoms that a fast quench leaves. U is the level at which a charge gains an electron less that at which it loses one. A carrier counts as spread if under about half of it lies in a sphere of 15 atoms' volume. So small a cell can't hold a shallow, hydrogen-like state. A state with no unpaired electron is spin-restricted. Each method has its own state of each charge, which is the lowest that it found, except that one with a spread carrier has to be 0.7 eV lower to count. Charges that weren't tried can be lower, as the film itself can trap further carriers. A bond is any contact within 0.45 Å of the covalent radii's sum that no third atom bridges at over 80°. An atom's spin or share is that in its Voronoi cell.", "charges_tried": ["0", "−1", "−2"], "site": "5 of 6", "the_host_cells_atoms_by_number_of_bonds_in_r2scan": {"Hf": {"5": 1, "6": 17, "7": 16, "8": 1, "9": 1}, "O": {"2": 2, "3": 48, "4": 22}}, "structure_before_relaxing_made_from_the_r2scan_host": {"lattice_angstrom": [[11.121, 0.202, -0.323], [0.203, 11.042, -0.149], [-0.323, -0.149, 10.817]], "positions_angstrom": {"Hf1": [4.98, 5.27, 3.17], "Hf2": [10.66, 5.91, 9.07], "Hf3": [10.78, 9.32, 4.62], "Hf4": [8.72, 0.39, 9.89], "Hf5": [2.32, 7.56, 9.04], "Hf6": [1.1, 0.61, 3.82], "Hf7": [5.89, 2.84, 9.09], "Hf8": [9.4, 3.11, 7.99], "Hf9": [2.0, 3.44, 8.98], "Hf10": [10.93, 4.09, 4.29], "Hf11": [3.6, 10.79, 1.56], "Hf12": [7.27, 9.58, 3.83], "Hf13": [7.41, 6.51, 8.43], "Hf14": [3.95, 2.83, 0.96], "Hf15": [3.06, 3.45, 5.33], "Hf16": [5.07, 8.08, 0.46], "Hf17": [4.77, 7.04, 6.09], "Hf18": [9.9, 5.91, 1.85], "Hf19": [1.32, 6.04, 6.31], "Hf20": [1.15, 1.34, 0.29], "Hf21": [9.69, 2.65, 1.61], "Hf22": [2.74, 8.35, 3.7], "Hf23": [10.43, 8.99, 8.41], "Hf24": [6.66, 0.23, 1.15], "Hf25": [2.11, 5.66, 0.87], "Hf26": [8.87, 1.4, 5.24], "Hf27": [3.83, 10.67, 5.91], "Hf28": [0.79, 0.04, 7.75], "Hf29": [7.2, 9.42, 6.94], "Hf30": [5.41, 1.33, 4.02], "Hf31": [8.52, 8.48, 0.38], "Hf32": [6.93, 5.32, 0.62], "Hf33": [4.43, 10.72, 9.2], "Hf34": [6.43, 3.91, 5.71], "Hf35": [0.59, 8.79, 1.26], "Hf36": [8.18, 6.65, 5.09], "O37": [8.67, 4.35, 1.07], "O38": [10.14, 7.97, 1.64], "O39": [5.57, 1.1, 10.1], "O40": [9.6, 5.77, 3.84], "O41": [1.12, 7.64, 5.08], "O42": [0.56, 7.69, 10.29], "O43": [5.56, 6.47, 1.66], "O44": [5.19, 10.17, 0.38], "O45": [9.01, 8.42, 4.2], "O46": [1.25, 2.38, 4.8], "O47": [3.94, 3.25, 9.78], "O48": [5.96, 7.8, 7.59], "O49": [0.91, 9.47, 3.23], "O50": [6.46, 4.76, 9.46], "O51": [1.7, 5.43, 9.55], "O52": [2.92, 0.15, 7.9], "O53": [0.31, 6.98, 7.92], "O54": [10.58, -0.02, 9.11], "O55": [3.12, 10.57, 3.61], "O56": [3.07, 6.75, 7.3], "O57": [9.07, 7.45, 9.44], "O58": [3.5, 6.95, 0.02], "O59": [9.49, 2.67, 3.74], "O60": [3.82, 1.52, 5.39], "O61": [0.0, 3.83, 8.78], "O62": [4.81, 3.33, 3.99], "O63": [5.56, 10.47, 4.6], "O64": [1.73, 7.18, 2.15], "O65": [0.06, 5.55, 0.54], "O66": [4.97, 1.23, 2.02], "O67": [7.13, 9.21, 1.81], "O68": [4.55, 5.03, 5.66], "O69": [10.21, 1.58, 6.78], "O70": [8.44, 3.38, 6.28], "O71": [6.57, 8.01, 5.03], "O72": [6.51, 7.24, 10.26], "O73": [10.36, 2.31, -0.39], "O74": [5.53, 10.49, 7.42], "O75": [10.8, 5.14, 6.0], "O76": [7.87, 2.03, 8.84], "O77": [2.0, 3.34, 0.27], "O78": [7.16, 0.42, 3.14], "O79": [8.53, 7.67, 6.91], "O80": [7.39, 10.06, 10.35], "O81": [1.75, 4.89, 4.66], "O82": [3.7, 8.69, 5.56], "O83": [8.36, -1.0, 8.35], "O84": [6.99, 5.67, 6.59], "O85": [2.42, 1.56, 2.18], "O86": [3.38, 4.58, 2.01], "O87": [4.05, 6.82, 4.01], "O88": [1.18, 1.61, 9.02], "O89": [6.84, 5.29, 4.09], "O90": [5.77, 3.83, 1.31], "O91": [3.92, 8.78, 2.04], "O92": [2.39, 3.99, 7.09], "O93": [8.87, 5.04, 8.53], "O94": [8.27, 1.39, 0.86], "O95": [10.12, 9.84, -0.04], "O96": [8.08, 10.58, 5.48], "O97": [11.11, 1.24, 1.8], "O98": [1.44, 9.28, 8.47], "O99": [1.82, 10.35, 0.72], "O100": [5.49, 3.0, 7.24], "O101": [10.67, 9.74, 6.53], "O102": [1.69, 10.79, 5.66], "O103": [6.91, 2.06, 5.01], "O104": [10.45, 11.26, 4.11], "O105": [3.31, 0.96, -0.1], "O106": [8.13, 6.72, 1.45], "O107": [3.96, 8.71, 9.39], "O108": [11.02, 4.19, 2.27]}}, "gap_in_hse06_ev": 5.72, "gap_in_r2scan_ev": 4.56, "levels": [{"charges": "0/−1", "above_valence_edge_in_hse06_ev": 5.09, "below_conduction_edge_in_hse06_ev": 0.62, "above_valence_edge_in_r2scan_ev": 4.24}, {"charges": "−1/−2", "above_valence_edge_in_hse06_ev": 4.52, "below_conduction_edge_in_hse06_ev": 1.19, "above_valence_edge_in_r2scan_ev": 3.79}, {"charges": "0/−2", "above_valence_edge_in_hse06_ev": 4.81, "below_conduction_edge_in_hse06_ev": 0.91, "above_valence_edge_in_r2scan_ev": 4.01}], "vertical_levels": [{"from_charge": "−1", "to_charge": "0", "above_valence_edge_in_hse06_ev": 3.88, "below_conduction_edge_in_hse06_ev": 1.84}, {"from_charge": "−2", "to_charge": "−1", "above_valence_edge_in_hse06_ev": 3.36, "below_conduction_edge_in_hse06_ev": 2.36}], "u_by_charge_in_hse06_ev": {"−1": -0.57}, "states_in_hse06": [{"charge": "0", "unpaired_electrons": 0, "lowest_of_the_charges_tried_at_fermi_levels": "below 4.81 eV", "unpaired_electrons_tried_in_either_method": [0], "starts": {"HSE06": 1, "r²SCAN": 3}, "largest_force_ev_per_angstrom": 0.012}, {"charge": "−1", "unpaired_electrons": 1, "carriers": "bound", "correction_included_in_hse06_ev": 0.08, "atoms_with_most_spin": [{"atom": "Hf15", "spin": 0.38, "bonds": "O at 2.05, O at 2.10, O at 2.13, O at 2.20, O at 2.22, O at 2.30 Å"}, {"atom": "Hf1", "spin": 0.25, "bonds": "O at 1.97, O at 2.07, O at 2.09, O at 2.10, O at 2.13, O at 2.39 Å"}], "other_minima": [{"uncorrected_energy_over_this_in_hse06_ev": 0.13, "unpaired_electrons": 1}], "unpaired_electrons_tried_in_either_method": [1], "starts": {"HSE06": 6, "r²SCAN": 11}, "largest_force_ev_per_angstrom": 0.011, "relaxed_positions_of_atoms_that_moved_over_0.15_angstrom": {"Hf1": [4.89, 5.3, 3.33], "Hf14": [3.98, 2.76, 0.8], "Hf15": [3.07, 3.56, 5.17], "O47": [3.87, 3.14, 9.6], "O62": [5.04, 3.35, 4.02], "O75": [10.68, 5.25, 5.96], "O81": [1.6, 4.96, 4.62], "O86": [3.54, 4.5, 1.89], "O90": [5.9, 3.59, 0.71], "O92": [2.3, 4.12, 6.98], "O100": [5.6, 3.08, 7.34], "O103": [6.91, 1.98, 5.15]}}, {"charge": "−2", "unpaired_electrons": 0, "carriers": "bound", "lowest_of_the_charges_tried_at_fermi_levels": "above 4.81 eV", "correction_included_in_hse06_ev": 0.25, "trapped_pairs": [{"what": "a pair of electrons", "mainly_on": [{"atom": "Hf36", "share": 0.26, "bonds": "O at 2.05, O at 2.11, O at 2.15, O at 2.16, O at 2.20, O at 2.67 Å"}, {"atom": "Hf19", "share": 0.22, "bonds": "O at 1.97, O at 2.04, O at 2.05, O at 2.06, O at 2.28 Å"}, {"atom": "Hf3", "share": 0.16, "bonds": "O at 1.99, O at 2.03, O at 2.04, O at 2.11, O at 2.18, O at 2.78 Å"}]}], "unpaired_electrons_tried_in_either_method": [0], "starts": {"HSE06": 1, "r²SCAN": 16}, "largest_force_ev_per_angstrom": 0.033, "relaxed_positions_of_atoms_that_moved_over_0.15_angstrom": {"Hf8": [9.54, 2.99, 8.09], "Hf14": [3.89, 2.89, 1.13], "Hf19": [0.89, 6.38, 6.2], "Hf23": [10.28, 9.0, 8.35], "Hf25": [2.17, 5.81, 0.79], "Hf34": [6.67, 4.02, 5.78], "Hf36": [8.9, 6.78, 5.3], "O40": [9.7, 5.78, 3.69], "O41": [1.36, 7.85, 4.99], "O42": [0.72, 7.51, 10.42], "O48": [5.96, 7.59, 7.6], "O56": [2.91, 6.78, 7.17], "O57": [9.12, 7.33, 9.53], "O58": [3.62, 6.94, -0.09], "O61": [0.11, 3.87, 8.57], "O62": [4.39, 3.23, 3.64], "O65": [0.15, 5.42, 0.55], "O68": [4.66, 4.98, 5.56], "O70": [8.52, 3.21, 6.39], "O71": [6.6, 8.14, 5.19], "O75": [10.36, 5.34, 5.94], "O79": [8.65, 7.85, 7.15], "O81": [1.56, 4.91, 4.94], "O84": [7.45, 5.69, 6.54], "O86": [3.36, 4.74, 1.92], "O89": [6.8, 4.95, 3.97], "O92": [2.71, 3.48, 7.19], "O93": [8.94, 4.92, 8.65], "O95": [10.17, 9.74, -0.18], "O100": [5.68, 3.07, 7.28], "O103": [6.9, 2.19, 4.9]}}]}